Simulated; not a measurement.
{"formula": "C9H3N3", "space_group": "P2_1", "property": "refractive index and optical absorption", "method": {"name": "r²SCAN+rVV10 by independent particles, moved to HSE06's gap, without excitons, local fields, phonons or spin–orbit coupling", "program": "dft", "known_error": "In our tests on three crystals of molecules or rare-gas atoms the refractive index was 6 to 9% too high, partly because their relaxed cells are denser than the measured ones."}, "notes": ["Local fields, which are strong in a molecule or a molecular ion, would lower the index most along its bonds, and can halve the birefringence.", "The onsets rest on HSE06's gap, which is too narrow in such crystals, and leave out excitons, which lower a real edge and so take back much of that error, or reverse it. In our two tests, that gap lay 0.3 and 0.4 eV above the measured edge of absorption.", "Coordinates of k are in the reciprocal axes of the conventional cell.", "The remaining notes are on the crystal's structure and ground state.", "In a crystal of molecules, the gap in r²SCAN+rVV10 was typically 35 to 45% narrower than by G₀W₀ in our tests."], "structure": {"cell": {"a": 3.793, "b": 7.683, "c": 13.15, "beta": 90.04}, "sites": [["C", "2a", 0.0307, 0, 0.339], ["C", "2a", 0.0795, 0.7221, 0.2515], ["C", "2a", 0.0957, 0.2936, 0.832], ["C", "2a", 0.1407, 0.8267, 0.3365], ["C", "2a", 0.1718, 0.1879, 0.9182], ["C", "2a", 0.1441, 0.5682, 0.7456], ["C", "2a", 0.208, 0.4666, 0.8316], ["C", "2a", 0.2716, 0.7425, 0.7438], ["C", "2a", 0.3164, 0.7539, 0.4223], ["H", "2a", 0.0823, 0.0798, 0.405], ["H", "2a", 0.1687, 0.5885, 0.2505], ["H", "2a", 0.348, 0.5199, 0.8963], ["N", "2a", 0.2422, 0.1026, 0.9877], ["N", "2a", 0.3859, 0.8819, 0.7432], ["N", "2a", 0.4601, 0.6936, 0.4914]], "relaxed_in": "r²SCAN+rVV10", "starting_structure": "a measured one from the Crystallography Open Database"}, "values": {"refractive_index_at_long_wavelengths": 1.79, "electronic_permittivity": 3.21, "refractive_index_at_589_nm": 1.85, "refractive_index_at_589_nm_by_polarisation": {"at 26° from a": 1.51, "along b": 1.97, "at 26° from c": 2.03}, "birefringence_at_long_wavelengths": 0.455, "birefringence_at_589_nm": 0.515, "abbe_number": 17, "onset_of_direct_absorption_at_1_per_μm_eV": 4.53, "onset_above_band_gap_eV": 0.02, "onset_of_direct_absorption_at_10_per_μm_eV": 4.6, "direct_absorption_at_589_nm_per_μm": 0, "efficiency_of_an_ideal_solar_cell_0.5_μm_thick_by_direct_absorption_percent": 0.0}, "ground_state": {"method": "r²SCAN+rVV10", "program": "dft", "energy_above_hull_meV_per_atom": 385, "magnetic_order": "none"}, "notes_on_the_results": {"notes": ["Every transition is moved up by 0.76 eV, which makes the least direct gap 4.53 eV, as in HSE06. That is also its band gap, to within 0.02 eV.", "The transition across r²SCAN+rVV10's least direct gap, at the zone-boundary point k = (0.5, 0, 0), is weak: its Kane energy 2|p|²/m is 0.53 eV, as a mean over polarisations. The first transition at that point whose mean Kane energy is 1 eV or more lies 0.09 eV higher. But absorption is strong just above that gap, so the transition across the least direct gap doesn't describe the edge.", "The polarisations' onsets lie close together: their spread, from where one reaches 1 per μm to where all do, is 0.07 eV.", "Up to 12 eV, the mean ε₂, smoothed by 0.1 eV, has 5 peaks, of which the lowest in energy and the most prominent are 8.2 at 5.0 eV, 2.8 at 7.1 eV, 5.3 at 8.9 eV and 2.3 at 9.7 eV."]}, "run_times": {"this_property": ["HSE06 single point with band energies (30 atoms, 20 k-points, bands at 6 k-points): 22 s on 16 vCPUs (AMD EPYC).", "r²SCAN+rVV10 single point with independent-particle optics (30 atoms, 48 k-points, 24-point k-mesh for the optics, 139 bands, k·p interpolation between the k-points): 26 s on 16 vCPUs (AMD EPYC).", "r²SCAN+rVV10 single point with independent-particle optics (30 atoms, 48 k-points, 1 k-point for the optics, 50 empty bands): 19 s on 16 vCPUs (AMD EPYC).", "Together these used 18 vCPU-minutes."]}}